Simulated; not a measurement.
{"formula": "Si", "space_group": "Fd-3m", "property": "sound speeds, the Debye temperature, and rough estimates of the thermal conductivity", "method": {"name": "Christoffel's equation for sound, starting from the crystal as relaxed in optB88-vdW", "program": "VASP 6.6.1", "run_in": "optB88-vdW", "by_quantity": ["Debye temperature, longitudinal speed of sound, transverse speed of sound: optB88-vdW, from the elastic constants"], "in_general": "The elastic constants, from strained cells in the ground state's own method, give the speeds and the Debye temperature. Cahill's model gives the conductivity of a glass, and Slack's formula a rough one for the crystal, with no scattering calculated and the anharmonicity guessed from Poisson's ratio. In our test on 51 measured crystals, with r²SCAN's elastic constants, Slack's was typically off by a factor of 2.6, either way. The ground state's own program gives the stresses. Our own scripts fit the elastic constants to them, and apply the published formulas."}, "values": {"longitudinal_sound_speed_of_a_polycrystal_in_km/s": 8.71, "shear_sound_speed_of_a_polycrystal_in_km/s": 5.28, "Debye_mean_of_the_sound_speeds_in_km/s": 5.81, "highest_sound_speed_in_any_direction_in_km/s": 9.13, "lowest_sound_speed_in_any_direction_in_km/s": 4.61, "acoustic_impedance_of_a_polycrystal_in_MRayl": 19.9, "Debye_temperature_from_the_elastic_constants_in_K": 633, "least_lattice_thermal_conductivity_at_300_K_by_Cahill's_model_in_W/(m_K)": 1.13, "lattice_thermal_conductivity_at_300_K_by_Slack's_formula_in_W/(m_K)": 76.4}, "structure": {"origin_choice": 2, "cell": {"a": 5.47}, "sites": [["Si", "8a", 0.125, 0.125, 0.125]], "relaxed_in": "optB88-vdW", "starting_structure": "a measured one from the Crystallography Open Database"}, "notes_on_the_results": {"notes": ["Sound, from the elastic constants by VASP's optB88-vdW: in a polycrystal 8.71 km/s lengthwise and 5.28 in shear, from a bulk modulus of 88.3 GPa, a shear modulus of 63.6 GPa and a density of 2.28 g/cm³. Its acoustic impedance is 19.9 MRayl.", "The three waves' speeds in km/s are 8.19, 5.78 and 5.78 along a. Over all directions they range from 4.61 to 9.13.", "Debye temperature: 633 K, from a mean speed of 5.81 km/s, which is over the single crystal's directions and weights the slowest waves most.", "Cahill's model gives 1.13 W/(m K) at 300 K for the conductivity that its lattice would have as a glass, which is roughly the least that it could have.", "Slack's formula gives 76 W/(m K) at 300 K, for 2 atoms in the primitive cell and a Grüneisen parameter of 1.32, which is only guessed from Poisson's ratio, 0.21. No scattering of phonons was calculated."]}, "run_times": {"this_calculation": ["The learned potential PET-OMat, finite-difference Hessian to precondition DFT's relaxation, 2 runs (2 atoms): 9 to 11 s each on 4 vCPUs (AMD EPYC).", "VASP, optB88-vdW relaxation in a fixed cell for the elastic constants, 2 runs (2 atoms, 11×11×11 k-mesh, 2 steps): 29 s to 2.4 min each on 16 vCPUs (AMD EPYC).", "Together these used 47 vCPU-minutes."]}}